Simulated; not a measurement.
{"formula": "MgZn3O4", "space_group": "Pmn2_1", "property": "point defect", "of": {"defect": "interstitial H"}, "method": {"name": "DD-RSH-CAM supercell at one k-point, with the atoms held where r²SCAN left them after a search in PBEsol, and corrected for its size", "program": "VASP 6.6.1, with our DFT code for the band gap and the permittivities, and pydefect 0.10.1 for the correction", "known_error": "Hydrogen's levels were 0.13 eV from measured ones on average in eight semiconductors, though in wide gaps it came out deep where a shallow state is also seen."}, "notes": ["Charges from +1 to −1 were calculated, in a supercell of 64 atoms whose images lie 10.0 Å apart. There, at one mean-value k-point, away from Γ, VASP relaxed twelve defect structures with PBEsol, and then, with r²SCAN, the best at each charge that the defect held. A relaxation stops, often at its first step in the second functional, once it is predicted to gain under 4 meV more in the first or 8 meV in the second, and that gain is counted. One that runs out of steps may have up to 50 meV left. The size correction (after Kumagai and Oba) uses a static permittivity of 7.6 to 8.5 by axis.", "VASP then ran DD-RSH-CAM on four of the defect's structures and on the perfect cell, with the atoms held. Those are the states that were stable in r²SCAN or might become so, and the hybrid hasn't tested any other charge. The valence-band top is the perfect cell's highest level, moved by r²SCAN's step from its k-point to the true top, and the gap of 4.9 eV is DD-RSH-CAM's by our DFT code. DD-RSH-CAM's share of exact exchange falls from 100% at short range to 26% at long range, which is the inverse of the crystal's electronic permittivity, and is half way between at 0.3 Å.", "Only its likeliest places were calculated, so a lower one may have been missed. Only the nearest neighbours are listed, so longer bonds may be left out.", "In our tests on nine oxides of Zn, Cd or main-group metals, DD-RSH-CAM's gap was always wider than the measured one, by 0.7 eV on average. So this gap may be too wide, and levels may lie nearer one edge or both than is given.", "The remaining notes are on the crystal's structure and ground state.", "The gap of an oxide of Zn, Cd, In or tetravalent Sn in r²SCAN is often half the real one."], "caution": "Some of these results are doubtful; see the notes after them.", "structure": {"cell": {"a": 6.486, "b": 5.617, "c": 5.187}, "sites": [["Mg", "2a", 0, 0.1659, 0], ["Zn", "2a", 0, 0.8307, 0.4997], ["Zn", "4b", 0.2499, 0.3342, 0.5], ["O", "2a", 0, 0.1657, 0.6195], ["O", "2a", 0, 0.8339, 0.1175], ["O", "4b", 0.2487, 0.3326, 0.1178]], "relaxed_in": "r²SCAN", "starting_structure": "a calculated one from the Alexandria database"}, "values": {"host_band_gap_eV": 4.89, "stable_charges": [1, -1], "further_charges_may_be_stable": true, "transition_levels": [{"charges": "+1/-1", "above_valence_band_eV": 4.75, "below_conduction_band_eV": 0.14}]}, "ground_state": {"method": "r²SCAN", "program": "our DFT code", "energy_above_hull_meV_per_atom": 24, "magnetic_order": "none"}, "notes_on_the_results": {"notes": ["As the Fermi level rises through the gap, the defect's charge goes from +1 to −1. (+1/−1) lies 4.75 eV above the valence-band top and 0.14 eV below the conduction-band bottom. It takes more than one electron at once, but there the charge 0 lies 0.08 eV higher by a hydrogen-like estimate, so near that a negative U isn't shown.", "Counting from the valence-band top, the study from r²SCAN's energies, in HSE06's gap of 3.2 eV, has (+1/0) shallow, about 0.058 eV from the conduction-band bottom by a hydrogen-like model.", "At a charge of +1, it has 1 O at 0.98 Å. At a charge of −1, it has 2 Zn at 1.79 Å and 1 Mg at 1.97 Å.", "A charge of 0 came out stable in r²SCAN, and here its energy is only an estimate, so the level that skips it may be false."]}, "run_times": {"this_property": ["Our DFT code, r²SCAN DFPT permittivity and Born charges with their ground state (16 atoms, 96 k-points, further k-points of its own for the field's response): 46 s on 16 vCPUs (AMD EPYC).", "Our DFT code, RPA@r²SCAN dielectric matrix at one q-point with its ground state (16 atoms, 2 k-points, 788 empty bands, 150 eV screening cutoff): 11 s on 16 vCPUs (AMD EPYC).", "Our DFT code, DD-RSH-CAM single point (16 atoms, 54 k-points): 63 s on 16 vCPUs (AMD EPYC).", "Our DFT code, DD-RSH-CAM's screened stand-in single point with band energies (16 atoms, 54 k-points, bands at 1 k-point): 64 s on 16 vCPUs (AMD EPYC).", "Our DFT code, r²SCAN single point (16 atoms, 48 k-points): 11 s on 4 vCPUs (AMD EPYC).", "Our DFT code, HSE06 single point with band energies (16 atoms, 54 k-points, bands at 1 k-point): 48 s on 16 vCPUs (AMD EPYC).", "Our DFT code, r²SCAN single point with band energies (16 atoms, 108 k-points, bands at 4 k-points): 14 s on 4 vCPUs (AMD EPYC).", "Our DFT code, r²SCAN DFPT Γ-point phonons, permittivity and Born charges with their ground state (16 atoms, 96 k-points, further k-points of its own for the field's response): 77 s on 16 vCPUs (AMD EPYC).", "pydefect, finite-size charge corrections, 14 runs: 2 to 3 s each on 4 vCPUs (AMD EPYC), summing to 30 s.", "Its runs, timed or not, include those on the perfect crystal, and the semilocal search for the defect's structures."]}}